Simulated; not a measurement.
{"formula": "Ca2LaMg2In2", "space_group": "R-3m", "property": "orbital make-up of the electronic states", "method": {"name": "r²SCAN, with Löwdin's projections of the states", "program": "our DFT code", "known_error": "In our tests on 61 crystals, our DFT code and VASP agreed within 0.05 eV on a centre and 1 point on a share nine times in ten, but another choice of orbitals often changes a share by 10 to 60% of itself, and typically moves a centre by 0.1 eV, or by 0.3 for an early metal's d and 0.7 for a metal's p."}, "notes": ["Our DFT code projects the states on free atoms' orbitals, made orthogonal by Löwdin's method, and our own script averages over energy, so counts and shares are approximate.", "A shell's centre is the mean energy of the middle 80% of its filled states, over all its element's atoms, and its marks are the means around their 10% and 90% points. Its count includes its share of the bonds, so a formally empty shell has one too.", "Energies are from the Fermi level, and states are counted down to −12 eV, or −17 for La 5d, In 5s and In 5p. A shell may have gaps between its marks, so its centre is a mean and needn't be a level. Weight in a distant band can pull a mark far out, and the centre too.", "Densities of states are of both spins, and are converged to about 5%, except beside narrow peaks and in dips. Those at the Fermi level are averaged over about 0.1 eV, so beside a steep edge they take in its tail.", "The rest of the states lies in shells that aren't named, such as most elements' outer s, or in no orbital, as between the atoms. Most metals' empty p shells aren't projected on, so their neighbours' counts and shares take in part of that weight.", "The empty d shell of Ca is projected on for the shares, and not for the counts.", "The d shells of Ca and La are wide enough to take in part of the neighbours' states, so their weight in the filled states and at the Fermi level can be too high.", "The f shell of La is empty in the free atom, so its count is mixed in from other states, and its weight in the filled states and at the Fermi level depends much on the projection.", "These states are calculated without spin–orbit coupling, which would split In 5p.", "The remaining notes are on the crystal's structure and ground state.", "r²SCAN can give a metal moments that are too large, or that the real one lacks, and can choose the wrong order."], "structure": {"cell": {"a": 5.045, "c": 28.389}, "sites": [["Ca", "6c", 0, 0, 0.1304], ["La", "3a", 0, 0, 0], ["Mg", "6c", 0, 0, 0.4007], ["In", "6c", 0, 0, 0.2609]], "relaxed_in": "r²SCAN", "starting_structure": "a calculated one from the Alexandria database"}, "values": {"filled_shells": {"La 5d": {"electrons_per_atom": 2.4, "centre_eV": -1.57, "lower_mark_eV": -4.7, "upper_mark_eV": -0.3}, "La 4f": {"electrons_per_atom": 0.1, "centre_eV": -0.99, "lower_mark_eV": -2.9, "upper_mark_eV": -0.2}, "In 5s": {"electrons_per_atom": 1.5, "centre_eV": -5.6, "lower_mark_eV": -6.4, "upper_mark_eV": -3.0}, "In 5p": {"electrons_per_atom": 3.5, "centre_eV": -1.51, "lower_mark_eV": -3.2, "upper_mark_eV": -0.5}}, "states_at_the_fermi_level_per_eV_per_atom": 0.43, "mean_states_per_eV_per_atom_in_ranges_from_the_fermi_level": {"−1.5 to 0 eV": 0.66, "−0.3 to 0 eV": 0.44, "0 to 0.3 eV": 0.39, "0 to 1.5 eV": 0.66}, "shares_at_the_fermi_level_percent": {"La 5d": 33, "Ca 3d": 31, "In 5p": 18, "La 4f": 2, "the rest": 16}, "states_at_the_fermi_level_per_eV_per_atom_of_its_element": {"Ca 3d": 0.48, "La 5d": 0.99, "La 4f": 0.052, "In 5s": 0.007, "In 5p": 0.27}}, "ground_state": {"method": "r²SCAN", "program": "our DFT code", "energy_above_hull_meV_per_atom": 56, "magnetic_order": "ferromagnetic"}, "notes_on_the_results": {"notes": ["Within 1.5 eV of the Fermi level the density of states, per eV and atom and averaged over about 0.1 eV, is highest (1.32) at the upper end of that range. Within 1.5 eV of the Fermi level it is lowest (0.39) at +0.10 eV."]}, "run_times": {"this_property": ["Our DFT code, r²SCAN single point with density of states, 4 runs (7 atoms, 8×8×8 k-mesh, 15×15×15 k-mesh for the density of states, spin-polarised): 47 to 64 s each on 16 vCPUs (AMD EPYC), summing to 3.9 min.", "Of these, the runs added for the analysis of the shells (methods run: r²SCAN) used 33 vCPU-minutes.", "Of these, the runs added for the analysis of the Fermi level (methods run: r²SCAN) used 29 vCPU-minutes.", "A calculation may also rest on runs that weren't added for it."]}}